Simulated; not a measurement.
{"formula": "Sr2SeS", "space_group": "R-3m", "property": "Seebeck coefficient against doping and temperature", "of": {"carriers": "holes"}, "method": {"name": "Boltzmann equation at a constant relaxation time, on HSE06's bands with spin–orbit coupling, as our own script fitted them to its levels and r²SCAN's", "program": "The DFT code and BoltzTraP2 26.3.1", "known_error": "In our only tests with gaps over 1 eV in r²SCAN, on three oxides and TiCoSb, whose gaps reach 2.2 eV, it fell short of all 14 measured coefficients, typically by a third."}, "notes": ["BoltzTraP2 interpolated the bands from 220 k-points that symmetry leaves distinct, and misses further points near the edges by about 1 meV.", "Each mass is that of one parabolic band with as many holes and the same conductivity or Seebeck coefficient.", "The values without an axis are for grains of all orientations side by side.", "While one sign of carrier conducts, the coefficient depends on how the relaxation time changes with energy, and not on its length. The second set of values has scattering in proportion to the density of states, which in doped crystals missed measurements by more, nearly always falling short, and sometimes had the wrong sign.", "Doping only moves the Fermi level in the static crystal's bands, which is crude at 10²¹ per cm³. Phonon drag and polarons are left out, and whether the crystal can be so doped or so heated isn't calculated.", "The remaining notes are on the crystal's structure and ground state.", "The gap in r²SCAN+rVV10 is typically 20 to 30% too narrow, by our tests."], "caution": "Some of these results are doubtful; see the notes after them.", "structure": {"cell": {"a": 4.332, "c": 21.243}, "sites": [["Sr", "6c", 0, 0, 0.2473], ["Se", "3a", 0, 0, 0], ["S", "3b", 0, 0, 0.5]], "relaxed_in": "r²SCAN+rVV10", "starting_structure": "a calculated one from the Materials Project"}, "values": {"net_doping_per_cm3": [1e+18, 1e+19, 1e+20, 1e+21], "seebeck_coefficient_microvolt_per_K": {"300 K": [469, 280, 133, 44], "600 K": [598, 402, 220, 88], "900 K": [671, 474, 283, 130]}, "seebeck_coefficient_with_scattering_by_density_of_states_microvolt_per_K": {"300 K": [371, 186, 66, 8], "600 K": [498, 303, 134, 24], "900 K": [571, 374, 188, 47]}, "seebeck_coefficient_by_axis_microvolt_per_K": {"a": {"300 K": [463, 274, 130, 45], "600 K": [596, 400, 219, 92], "900 K": [673, 476, 286, 136]}, "c": {"300 K": [488, 298, 141, 40], "600 K": [605, 408, 221, 77], "900 K": [666, 469, 276, 112]}}, "conductivity_over_relaxation_time_1e18_per_ohm_m_s": {"300 K": [0.036, 0.35, 3.1, 24], "600 K": [0.03, 0.3, 2.8, 22], "900 K": [0.026, 0.26, 2.5, 21]}, "conductivity_over_relaxation_time_by_axis_1e18_per_ohm_m_s": {"a": {"300 K": [0.04, 0.39, 3.4, 25], "600 K": [0.033, 0.32, 3.1, 24], "900 K": [0.028, 0.28, 2.7, 23]}, "c": {"300 K": [0.026, 0.26, 2.6, 20], "600 K": [0.025, 0.25, 2.4, 18], "900 K": [0.022, 0.21, 2.1, 16]}}, "fermi_level_below_the_valence_band_top_eV": {"300 K": [-0.07, -0.01, 0.08, 0.28], "600 K": [-0.21, -0.09, 0.04, 0.26], "900 K": [-0.39, -0.21, -0.02, 0.23]}, "conductivity_mass_in_electron_masses": {"300 K": [0.79, 0.81, 0.91, 1.2], "600 K": [0.94, 0.94, 0.99, 1.3], "900 K": [1.1, 1.1, 1.1, 1.4]}, "seebeck_mass_in_electron_masses": {"300 K": [0.83, 0.87, 1.1, 1.5], "600 K": [1.1, 1.1, 1.2, 1.5], "900 K": [1.3, 1.3, 1.4, 1.7]}, "highest_power_factor_over_relaxation_time_1e10_W_per_m_K2_s": {"300 K": 5.8, "600 K": 18, "900 K": 35}, "doping_at_that_power_factor_per_cm3": {"300 K": 2e+20, "600 K": 5e+20, "900 K": 1e+21}, "seebeck_coefficient_at_that_power_factor_microvolt_per_K": {"300 K": 104, "600 K": 116, "900 K": 130}, "gap_of_these_bands_eV": 3.05}, "ground_state": {"method": "r²SCAN+rVV10", "program": "dft", "energy_above_hull_meV_per_atom": 6, "magnetic_order": "none"}, "notes_on_the_results": {"notes": ["The bands are r²SCAN's, corrected by a fit to HSE06's own levels at 56 k-points. Near the edges the fit misses a point that is left out of it by about 1 meV, on average.", "The bands have a gap of 3.05 eV, against a gap of 2.59 eV in r²SCAN with spin–orbit coupling.", "Within 0.3 eV of their top, the valence bands have maxima at Γ (one valley) and at Γ (one valley, 0.07 eV lower).", "The highest power factor is sought among the dopings of 10¹⁷ to 10²¹ per cm³ that give the coefficient the carriers' own sign, and leave the Fermi level within 0.5 eV of the gap. At 900 K it is still rising at one of those limits."]}, "run_times": {"this_property": ["r²SCAN single point, 2 runs (4 atoms): 5 s (108 k-points) and 9 s (392 k-points) on 4 vCPUs (AMD EPYC).", "r²SCAN single point with band energies, 2 runs (4 atoms, 108 k-points): 5 s (bands at 8 k-points) and 9 s (bands at 68 k-points) on 4 vCPUs (AMD EPYC).", "r²SCAN+SOC single point with band energies, 2 runs (4 atoms, 108 k-points): 6 s (bands at 8 k-points) and 9 s (bands at 48 k-points) on 4 vCPUs (AMD EPYC).", "r²SCAN+SOC single point with band energies, 2 runs (4 atoms, 108 k-points): 6 s (bands at 90 k-points) and 8 s (bands at 122 k-points) on 16 vCPUs.", "Gaussian-process model of a hybrid's correction to the bands, 3 runs: 1 s each on 4 vCPUs (Intel Xeon), summing to 3 s.", "HSE06+SOC single point with band energies, 2 runs (4 atoms, 49 k-points, light settings): 33 s (bands at 20 k-points) and 35 s (bands at 28 k-points) on 16 vCPUs.", "BoltzTraP2, band interpolation and Boltzmann transport (4 atoms, 5 bands, 220 irreducible k-points): 5 s on 4 vCPUs (Intel Xeon).", "BoltzTraP2, band interpolation and search for valleys (4 atoms, 5 bands, 220 irreducible k-points): 3 s on 4 vCPUs (Intel Xeon).", "Together these used 25 vCPU-minutes."]}}